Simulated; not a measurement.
{"formula": "FeNi3Ga2", "space_group": "P-3m1", "property": "Bader charges", "method": {"name": "r²SCAN, with Bader's analysis of the density", "program": "our DFT code", "known_error": "In our tests on over 100 crystals, our DFT code's and VASP's mean charges of an element differed by 0.01 e in the median, and by about 0.3 e at most, in perchlorates, where our DFT code's match a calculation with all the electrons."}, "notes": ["A Bader charge is not an oxidation state: in a salt it's usually smaller, and in an alloy it also counts how the atoms share the space.", "Our own script averages the atoms' charges, and gives any maximum of the density on a bond between two like atoms of a non-metal or metalloid to those atoms.", "Electrons between the atoms, as in an electride, count as an atom's unless the density has a maximum there.", "The remaining notes are on the crystal's structure and ground state.", "r²SCAN puts the magnetic metals Cr, Fe and Co too low in energy beside many of their compounds, so one that has been made can seem unstable, most of all where that element is among its competing phases.", "r²SCAN can give a metal moments that are too large, or that the real one lacks, and can choose the wrong order."], "structure": {"cell": {"a": 4.036, "c": 4.986}, "sites": [["Fe", "1a", 0, 0, 0], ["Ni", "1b", 0, 0, 0.5], ["Ni", "2d", "1/3", "2/3", 0.1707], ["Ga", "2d", "1/3", "2/3", 0.6784]], "relaxed_in": "r²SCAN", "starting_structure": "a calculated one from the Alexandria database"}, "values": {"mean_charges_e": {"Fe": 0.47, "Ni": -0.35, "Ga": 0.29}, "mean_basin_volumes_Å3": {"Fe": 10.7, "Ni": 12.0, "Ga": 11.9}}, "ground_state": {"method": "r²SCAN", "program": "our DFT code", "energy_above_hull_meV_per_atom": 25, "magnetic_order": "antiferromagnetic"}, "run_times": {"this_property": ["Our DFT code, r²SCAN single point with Bader charges (12 atoms, 576 k-points, spin-polarised): 34 s on 16 vCPUs (AMD EPYC)."]}}